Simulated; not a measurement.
{"formula": "Zr6AlS2", "space_group": "Pnnm", "property": "relaxed structure and formation energy", "method": {"name": "r²SCAN", "program": "dft", "known_error": "On compounds other than oxides and halides in our tests, it missed measured formation enthalpies by 0.06 eV per atom and volumes by 1.6% on average. Its competing phases and elements may have used any of our builds. Put on one zero, their energies agreed within 0.13 meV per atom in nine of ten, but about one magnetic run in fifty ended in another state."}, "notes": ["A learned potential took the relaxation's first steps, and DFT finished it. No distortion of lower symmetry was looked for, except any that an order of spins or orbitals brings, so the crystal may be unstable against one.", "The hull is built from a list of measured and predicted phases of these elements, in the same method. Most of those were relaxed by a learned potential and then loosely by DFT, which in a few left the potential's cell as it was.", "In our tests the cohesive energies of 22 transition metals missed by 0.4 eV per atom on average, and a compound carries its elements' errors in proportion.", "The states at the Fermi level are averaged over about 0.1 eV.", "A label such as Zr1 counts that element's sites, in the structure's order.", "Our list of phases has no other structure of this formula, so none was compared."], "values": {"formation_energy_eV_per_atom": -0.977, "energy_above_hull_meV_per_atom": 0, "cohesive_energy_eV_per_atom": 5.83, "band_gap_eV": 0.0, "states_at_fermi_level_per_eV_per_atom": 0.55, "unenhanced_sommerfeld_coefficient_mJ_per_K2_per_mol_of_atoms": 1.29, "density_g_per_cm3": 5.98, "volume_Å3_per_atom": 19.69, "magnetic_order": "none", "dimensions_of_bonding": 3, "is_polar": false, "nearest_neighbours_Å": {"Zr–S": 2.64, "Zr–Al": 2.78}, "neighbours": {"Zr1": "2 S at 2.77 and 2.82 Å, 1 Al at 2.95 Å and 11 Zr at 3.14 to 3.60 Å", "Zr2": "1 S at 2.73 Å, 2 Al at 2.78 Å and 11 Zr (7 at 3.07 to 3.20 and 4 at 3.60 to 3.79 Å)", "Zr3": "3 S (1 at 2.64 and 2 at 2.67 Å), 2 Al at 2.81 Å and 10 Zr at 3.18 to 3.78 Å", "Zr4": "2 S at 2.66 Å, 2 Al at 2.87 Å and 11 Zr at 3.14 to 3.79 Å", "Zr5": "3 S (1 at 2.67 and 2 at 2.78 Å), 10 Zr at 3.10 to 3.70 Å and 1 Al at 3.10 Å", "Zr6": "4 S (2 at 2.68 and 2 at 2.69 Å), 1 Al at 3.12 Å and 11 Zr at 3.20 to 3.70 Å", "Al": "9 Zr at 2.78 to 3.12 Å", "S1": "8 Zr at 2.67 to 2.82 Å", "S2": "7 Zr at 2.64 to 2.77 Å"}, "shortest_distances_of_other_pairs_Å": {"Al–Al": 3.6}, "lowest_mixture_of_other_formulas": [{"formula": "Zr2S", "space_group": "Pnnm", "share_of_atoms": 0.667, "formation_energy_eV_per_atom": -1.25, "structure_is_from": "the Materials Project"}, {"formula": "Zr3Al", "space_group": "Pm-3m", "share_of_atoms": 0.178, "formation_energy_eV_per_atom": -0.309, "structure_is_from": "the Materials Project"}, {"formula": "Zr4Al3", "space_group": "P6/mmm", "share_of_atoms": 0.156, "formation_energy_eV_per_atom": -0.512, "structure_is_from": "the Materials Project"}], "energy_above_that_mixture_meV_per_atom": -9}, "structure": {"cell": {"a": 12.738, "b": 15.464, "c": 3.598}, "sites": [["Zr", "4g", 0.0251, 0.1091, 0], ["Zr", "4g", 0.0788, 0.5751, 0], ["Zr", "4g", 0.3148, 0.7154, 0], ["Zr", "4g", 0.3494, 0.4726, 0], ["Zr", "4g", 0.3787, 0.9161, 0], ["Zr", "4g", 0.4079, 0.2462, 0], ["Al", "4g", 0.2552, 0.0887, 0], ["S", "4g", 0.0585, 0.2894, 0], ["S", "4g", 0.186, 0.8488, 0]], "relaxed_in": "r²SCAN", "before_relaxation": {"source": "a guess, made by putting other elements into another crystal's structure, and relaxing or resizing it with learned potentials", "space_group": "Pnnm", "cell": {"a": 12.741, "b": 15.549, "c": 3.589}, "sites": [["Zr", "4g", 0.0265, 0.1089, 0], ["Zr", "4g", 0.0753, 0.5751, 0], ["Zr", "4g", 0.3099, 0.7127, 0], ["Zr", "4g", 0.3446, 0.4722, 0], ["Zr", "4g", 0.3742, 0.9137, 0], ["Zr", "4g", 0.413, 0.2447, 0], ["Al", "4g", 0.2584, 0.0876, 0], ["S", "4g", 0.0636, 0.2891, 0], ["S", "4g", 0.183, 0.8456, 0]]}}, "notes_on_the_results": {"notes": ["Through its 1 to 4 S, each Zr shares a face with 0 to 1 Zr, edges with 0 to 7 Zr, and corners with 7 to 15 Zr (Zr–S–Zr 69 to 143°). That count leaves out Al.", "The formation energy is relative to ω-Zr (lower in r²SCAN than its usual form), fcc Al and orthorhombic S₈.", "The relaxed crystal is itself among the listed phases, one built by analogy with a form of Zr₆FeS₂.", "No lower state came from starting with parallel or opposed spins."]}, "run_times": {"relaxation_and_ground_state": ["The learned potential PET-MAD, first guess at the structure, which DFT may not use (36 atoms): 15 s on 4 vCPUs (AMD EPYC).", "r²SCAN single point, 17 runs: from 11 s (36 atoms, 60 k-points, light settings) to 2.3 min (72 atoms, 36 k-points, spin-polarised, light settings) on 16 vCPUs (Intel Xeon), summing to 12 min.", "r²SCAN relaxation (36 atoms, 72 k-points, 6 steps): 40 s on 16 vCPUs (Intel Xeon).", "r²SCAN single point with band energies (36 atoms, 99 k-points, bands at 97 k-points): 49 s on 16 vCPUs (Intel Xeon).", "Together these used 3.6 vCPU-hours."]}}